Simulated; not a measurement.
{"formula": "C24H28B2CaN16O2", "space_group": "P-1", "property": "electric field gradients and quadrupole couplings", "method": {"name": "r²SCAN+rVV10", "program": "dft", "known_error": "In our tests on 74 crystals, 83 quadrupole couplings of various elements lay typically 10% from the measured ones, and within 25% four times in five, though small ones can be far off."}, "notes": ["The gradients are for atoms at rest. Vzz is the tensor's principal value of largest size. A coupling is the size of eQVzz/h, for the isotope's tabulated quadrupole moment Q (Stone, IAEA, INDC(NDS)-0833, 2021). A site's number counts its element's sites in the structure's order.", "Our tests had no ²H, and no ¹⁴N in a molecule. Where water or a CH₃, NH₃ or NH₄ group turns, a measured coupling is an average, and can be far smaller.", "The remaining notes are on the crystal's structure and ground state.", "The gap in r²SCAN+rVV10 is typically 20 to 30% too narrow, by our tests."], "caution": "Some of these results are doubtful; see the notes after them.", "values": {"sites": {"Ca": {"Vzz_1e21_V_per_m2": -1.97, "asymmetry": 0.77, "isotope": "43Ca", "quadrupole_coupling_size_MHz": 1.94, "highest_NQR_line_MHz": 0.391}, "B": {"Vzz_1e21_V_per_m2": -0.054, "asymmetry": 0.68, "Vzz_axis": "at 25° to its shortest bond (to N)", "isotope": "11B", "quadrupole_coupling_size_MHz": 0.053, "highest_NQR_line_MHz": 0.029}, "C1": {"Vzz_1e21_V_per_m2": -1.93, "asymmetry": 0.26}, "C2": {"Vzz_1e21_V_per_m2": -2.42, "asymmetry": 0.4}, "C3": {"Vzz_1e21_V_per_m2": -2.17, "asymmetry": 0.55}, "C4": {"Vzz_1e21_V_per_m2": -1.98, "asymmetry": 0.21}, "C5": {"Vzz_1e21_V_per_m2": -1.9, "asymmetry": 0.07}, "C6": {"Vzz_1e21_V_per_m2": -1.95, "asymmetry": 0.1}, "C7": {"Vzz_1e21_V_per_m2": -1.84, "asymmetry": 0.28}, "C8": {"Vzz_1e21_V_per_m2": -2.21, "asymmetry": 0.51}, "C9": {"Vzz_1e21_V_per_m2": -1.94, "asymmetry": 0.07}, "C10": {"Vzz_1e21_V_per_m2": -1.84, "asymmetry": 0.29}, "C11": {"Vzz_1e21_V_per_m2": -2.3, "asymmetry": 0.39}, "C12": {"Vzz_1e21_V_per_m2": -1.89, "asymmetry": 0.12}, "O": {"Vzz_1e21_V_per_m2": -11.8, "asymmetry": 0.81, "isotope": "17O", "quadrupole_coupling_size_MHz": 7.32, "highest_NQR_line_MHz": 2.0}, "N1": {"Vzz_1e21_V_per_m2": -7.08, "asymmetry": 0.13, "isotope": "14N", "quadrupole_coupling_size_MHz": 3.5, "highest_NQR_line_MHz": 2.74}, "N2": {"Vzz_1e21_V_per_m2": -7.15, "asymmetry": 0.14, "isotope": "14N", "quadrupole_coupling_size_MHz": 3.53, "highest_NQR_line_MHz": 2.78}, "N3": {"Vzz_1e21_V_per_m2": 3.34, "asymmetry": 0.67, "isotope": "14N", "quadrupole_coupling_size_MHz": 1.65, "highest_NQR_line_MHz": 1.52}, "N4": {"Vzz_1e21_V_per_m2": 3.36, "asymmetry": 0.65, "isotope": "14N", "quadrupole_coupling_size_MHz": 1.66, "highest_NQR_line_MHz": 1.52}, "N5": {"Vzz_1e21_V_per_m2": 3.33, "asymmetry": 0.61, "isotope": "14N", "quadrupole_coupling_size_MHz": 1.65, "highest_NQR_line_MHz": 1.49}, "N6": {"Vzz_1e21_V_per_m2": -7.2, "asymmetry": 0.09, "isotope": "14N", "quadrupole_coupling_size_MHz": 3.56, "highest_NQR_line_MHz": 2.75}, "N7": {"Vzz_1e21_V_per_m2": -7.26, "asymmetry": 0.09, "isotope": "14N", "quadrupole_coupling_size_MHz": 3.59, "highest_NQR_line_MHz": 2.78}, "N8": {"Vzz_1e21_V_per_m2": 3.39, "asymmetry": 0.63, "isotope": "14N", "quadrupole_coupling_size_MHz": 1.67, "highest_NQR_line_MHz": 1.52}, "H1": {"Vzz_1e21_V_per_m2": 3.0, "asymmetry": 0.09, "isotope": "2H", "quadrupole_coupling_size_MHz": 0.207, "highest_NQR_line_MHz": 0.16}, "H2": {"Vzz_1e21_V_per_m2": 2.97, "asymmetry": 0.08, "isotope": "2H", "quadrupole_coupling_size_MHz": 0.205, "highest_NQR_line_MHz": 0.158}, "H3": {"Vzz_1e21_V_per_m2": 2.93, "asymmetry": 0.1, "isotope": "2H", "quadrupole_coupling_size_MHz": 0.202, "highest_NQR_line_MHz": 0.157}, "H4": {"Vzz_1e21_V_per_m2": 2.97, "asymmetry": 0.08, "isotope": "2H", "quadrupole_coupling_size_MHz": 0.206, "highest_NQR_line_MHz": 0.158}, "H5": {"Vzz_1e21_V_per_m2": 2.96, "asymmetry": 0.08, "isotope": "2H", "quadrupole_coupling_size_MHz": 0.205, "highest_NQR_line_MHz": 0.158}, "H6": {"Vzz_1e21_V_per_m2": 2.98, "asymmetry": 0.1, "isotope": "2H", "quadrupole_coupling_size_MHz": 0.206, "highest_NQR_line_MHz": 0.16}, "H7": {"Vzz_1e21_V_per_m2": 2.92, "asymmetry": 0.1, "isotope": "2H", "quadrupole_coupling_size_MHz": 0.202, "highest_NQR_line_MHz": 0.156}, "H8": {"Vzz_1e21_V_per_m2": 2.85, "asymmetry": 0.1, "isotope": "2H", "quadrupole_coupling_size_MHz": 0.197, "highest_NQR_line_MHz": 0.153}, "H9": {"Vzz_1e21_V_per_m2": 2.81, "asymmetry": 0.15, "isotope": "2H", "quadrupole_coupling_size_MHz": 0.194, "highest_NQR_line_MHz": 0.153}, "H10": {"Vzz_1e21_V_per_m2": 2.89, "asymmetry": 0.1, "isotope": "2H", "quadrupole_coupling_size_MHz": 0.2, "highest_NQR_line_MHz": 0.155}, "H11": {"Vzz_1e21_V_per_m2": 2.93, "asymmetry": 0.09, "isotope": "2H", "quadrupole_coupling_size_MHz": 0.203, "highest_NQR_line_MHz": 0.157}, "H12": {"Vzz_1e21_V_per_m2": 2.86, "asymmetry": 0.1, "isotope": "2H", "quadrupole_coupling_size_MHz": 0.197, "highest_NQR_line_MHz": 0.153}, "H13": {"Vzz_1e21_V_per_m2": 2.93, "asymmetry": 0.13, "isotope": "2H", "quadrupole_coupling_size_MHz": 0.202, "highest_NQR_line_MHz": 0.158}, "H14": {"Vzz_1e21_V_per_m2": 2.94, "asymmetry": 0.08, "isotope": "2H", "quadrupole_coupling_size_MHz": 0.203, "highest_NQR_line_MHz": 0.156}}}, "structure": {"cell": {"a": 9.203, "b": 9.581, "c": 10.217, "alpha": 94.24, "beta": 107.75, "gamma": 117.26}, "sites": [["Ca", "1a", 0, 0, 0], ["B", "2i", 0.2664, 0.6263, 0.3531], ["C", "2i", 0.0096, 0.1835, 0.3107], ["C", "2i", 0.0502, 0.439, 0.8071], ["C", "2i", 0.0602, 0.3374, 0.3753], ["C", "2i", 0.117, 0.3548, 0.8815], ["C", "2i", 0.1652, 0.7991, 0.2084], ["C", "2i", 0.21, 0.3465, 0.2436], ["C", "2i", 0.2944, 0.2286, 0.6655], ["C", "2i", 0.3212, 0.8466, 0.5574], ["C", "2i", 0.3705, 0.6559, 0.6249], ["C", "2i", 0.3858, 0.8782, 0.7023], ["C", "2i", 0.3976, 0.2597, 0.587], ["C", "2i", 0.4455, 0.7038, 0.1912], ["O", "2i", 0.29, 0.1386, 0.0167], ["N", "2i", 0.0192, 0.7949, 0.1284], ["N", "2i", 0.1047, 0.1902, 0.2281], ["N", "2i", 0.1315, 0.6601, 0.2502], ["N", "2i", 0.1891, 0.4419, 0.3321], ["N", "2i", 0.3102, 0.7028, 0.5078], ["N", "2i", 0.3941, 0.2515, 0.8047], ["N", "2i", 0.4168, 0.7582, 0.7439], ["N", "2i", 0.4355, 0.6976, 0.3206], ["H", "2i", 0.016, 0.3807, 0.4468], ["H", "2i", 0.089, 0.9304, 0.6825], ["H", "2i", 0.1157, 0.5585, 0.7906], ["H", "2i", 0.1564, 0.1928, 0.631], ["H", "2i", 0.2534, 0.3909, 0.9388], ["H", "2i", 0.2807, 0.9115, 0.4868], ["H", "2i", 0.3015, 0.3943, 0.1912], ["H", "2i", 0.2976, 0.9007, 0.2385], ["H", "2i", 0.3255, 0.1809, 0.9387], ["H", "2i", 0.333, 0.6747, 0.0968], ["H", "2i", 0.3666, 0.2538, 0.4753], ["H", "2i", 0.3776, 0.5462, 0.6185], ["H", "2i", 0.4022, 0.1825, 0.1004], ["H", "2i", 0.408, 0.9771, 0.7787]], "relaxed_in": "r²SCAN+rVV10", "starting_structure": "a measured one from the Crystallography Open Database"}, "ground_state": {"method": "r²SCAN+rVV10", "program": "dft", "energy_above_hull_meV_per_atom": 175, "magnetic_order": "none"}, "notes_on_the_results": {"notes": ["By Löwdin's projections, B's p orbital along the axis of Vzz holds 0.65 electrons, and the two across it 0.64 each on average. These counts move charge from anions to cations, so they compare only between sites with like neighbours, and to about 0.03 electron. In our tests an imbalance of under 0.2 electron followed the gradient poorly.", "Where the asymmetry is near 1, Vzz's sign and axis say little."]}, "run_times": {"this_property": ["r²SCAN+rVV10 single point with electric field gradients (73 atoms, 60 k-points): 42 s on 16 vCPUs (AMD EPYC).", "r²SCAN+rVV10 single point (73 atoms, 60 k-points): 64 s on 16 vCPUs (AMD EPYC).", "Together these used 28 vCPU-minutes."]}}